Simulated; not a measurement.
{"formula": "Y4Hf3O12", "space_group": "P-1", "property": "electric field gradients and quadrupole couplings", "method": {"name": "r²SCAN", "program": "dft", "known_error": "In our tests on 74 crystals, 83 quadrupole couplings of various elements lay typically 10% from the measured ones, and within 25% four times in five, though small ones can be far off."}, "notes": ["The gradients are for atoms at rest. Vzz is the tensor's principal value of largest size. A coupling is the size of eQVzz/h, for the isotope's tabulated quadrupole moment Q (Stone, IAEA, INDC(NDS)-0833, 2021). A site's number counts its element's sites in the structure's order.", "Spin–orbit coupling is left out, which can move the gradients at and beside Hf. In our tests it moved some heavy elements' by next to nothing, and Bi's in Bi₂Se₃ by over half.", "The remaining notes are on the crystal's structure and ground state.", "The gap in r²SCAN is typically 20 to 30% too narrow, by our tests."], "caution": "Some of these results are doubtful; see the notes after them.", "structure": {"cell": {"a": 6.336, "b": 6.432, "c": 12.714, "alpha": 99.26, "beta": 99.21, "gamma": 99.31}, "sites": [["Y", "2i", 0.1139, 0.1332, 0.4016], ["Y", "2i", 0.1909, 0.3888, 0.6822], ["Y", "2i", 0.2045, 0.3902, 0.1815], ["Y", "2i", 0.358, 0.6951, 0.9483], ["Hf", "2i", 0.1073, 0.1426, 0.9055], ["Hf", "2i", 0.3525, 0.6708, 0.4476], ["Hf", "2i", 0.4911, 0.9929, 0.7467], ["O", "2i", 0.0647, 0.8337, 0.9622], ["O", "2i", 0.0698, 0.4129, 0.8426], ["O", "2i", 0.0916, 0.8182, 0.4615], ["O", "2i", 0.0952, 0.4338, 0.343], ["O", "2i", 0.1796, 0.0545, 0.7165], ["O", "2i", 0.1851, 0.0328, 0.2039], ["O", "2i", 0.3132, 0.402, 0.028], ["O", "2i", 0.3287, 0.423, 0.534], ["O", "2i", 0.4223, 0.076, 0.9046], ["O", "2i", 0.4263, 0.7005, 0.2944], ["O", "2i", 0.4273, 0.6835, 0.7783], ["O", "2i", 0.476, 0.1161, 0.4106]], "relaxed_in": "r²SCAN", "starting_structure": "a guess, made by putting other elements into another crystal's structure, and relaxing or resizing it with learned potentials"}, "values": {"sites": {"Y1": {"Vzz_1e21_V_per_m2": 9.27, "asymmetry": 0.79}, "Y2": {"Vzz_1e21_V_per_m2": 5.6, "asymmetry": 0.69}, "Y3": {"Vzz_1e21_V_per_m2": -10.3, "asymmetry": 0.17}, "Y4": {"Vzz_1e21_V_per_m2": -8.18, "asymmetry": 0.37}, "Hf1": {"Vzz_1e21_V_per_m2": 19.3, "asymmetry": 0.37, "isotope": "177Hf", "quadrupole_coupling_size_MHz": 1570, "highest_NQR_line_MHz": 332}, "Hf2": {"Vzz_1e21_V_per_m2": 23.2, "asymmetry": 0.76, "isotope": "177Hf", "quadrupole_coupling_size_MHz": 1889, "highest_NQR_line_MHz": 380}, "Hf3": {"Vzz_1e21_V_per_m2": 27.9, "asymmetry": 0.28, "isotope": "177Hf", "quadrupole_coupling_size_MHz": 2276, "highest_NQR_line_MHz": 484}, "O1": {"Vzz_1e21_V_per_m2": 3.31, "asymmetry": 0.27, "Vzz_axis": "at 30° to its shortest bond (to Hf)", "isotope": "17O", "quadrupole_coupling_size_MHz": 2.05, "highest_NQR_line_MHz": 0.606}, "O2": {"Vzz_1e21_V_per_m2": -2.46, "asymmetry": 0.54, "Vzz_axis": "at 75° to its shortest bond (to Hf)", "isotope": "17O", "quadrupole_coupling_size_MHz": 1.52, "highest_NQR_line_MHz": 0.435}, "O3": {"Vzz_1e21_V_per_m2": -1.96, "asymmetry": 0.7, "Vzz_axis": "at 71° to its shortest bond (to Hf)", "isotope": "17O", "quadrupole_coupling_size_MHz": 1.22, "highest_NQR_line_MHz": 0.338}, "O4": {"Vzz_1e21_V_per_m2": -2.37, "asymmetry": 0.88, "Vzz_axis": "at 90° to its shortest bond (to Hf)", "isotope": "17O", "quadrupole_coupling_size_MHz": 1.46, "highest_NQR_line_MHz": 0.395}, "O5": {"Vzz_1e21_V_per_m2": -1.92, "asymmetry": 0.67, "Vzz_axis": "at 24° to its shortest bond (to Hf)", "isotope": "17O", "quadrupole_coupling_size_MHz": 1.19, "highest_NQR_line_MHz": 0.331}, "O6": {"Vzz_1e21_V_per_m2": 1.89, "asymmetry": 0.82, "Vzz_axis": "at 86° to its shortest bond (to Hf)", "isotope": "17O", "quadrupole_coupling_size_MHz": 1.17, "highest_NQR_line_MHz": 0.319}, "O7": {"Vzz_1e21_V_per_m2": 2.89, "asymmetry": 0.62, "Vzz_axis": "at 28° to its shortest bond (to Hf)", "isotope": "17O", "quadrupole_coupling_size_MHz": 1.79, "highest_NQR_line_MHz": 0.504}, "O8": {"Vzz_1e21_V_per_m2": 2.42, "asymmetry": 0.23, "Vzz_axis": "at 27° to its shortest bond (to Hf)", "isotope": "17O", "quadrupole_coupling_size_MHz": 1.5, "highest_NQR_line_MHz": 0.444}, "O9": {"Vzz_1e21_V_per_m2": -2.29, "asymmetry": 0.83, "Vzz_axis": "at 78° to its shortest bond (to Hf)", "isotope": "17O", "quadrupole_coupling_size_MHz": 1.42, "highest_NQR_line_MHz": 0.386}, "O10": {"Vzz_1e21_V_per_m2": 2.06, "asymmetry": 0.22, "Vzz_axis": "at 15° to its shortest bond (to Hf)", "isotope": "17O", "quadrupole_coupling_size_MHz": 1.28, "highest_NQR_line_MHz": 0.38}, "O11": {"Vzz_1e21_V_per_m2": -1.52, "asymmetry": 0.75, "Vzz_axis": "at 51° to its shortest bond (to Hf)", "isotope": "17O", "quadrupole_coupling_size_MHz": 0.943, "highest_NQR_line_MHz": 0.26}, "O12": {"Vzz_1e21_V_per_m2": -1.38, "asymmetry": 0.84, "Vzz_axis": "at 72° to its shortest bond (to Hf)", "isotope": "17O", "quadrupole_coupling_size_MHz": 0.852, "highest_NQR_line_MHz": 0.231}}}, "ground_state": {"method": "r²SCAN", "program": "dft", "energy_above_hull_meV_per_atom": 10, "magnetic_order": "none"}, "notes_on_the_results": {"notes": ["By Löwdin's projections, O1's p orbital along the axis of Vzz holds 1.64 electrons, and the two across it 1.69 each on average; O2's p orbital along the axis of Vzz holds 1.70 electrons, and the two across it 1.66 each on average; O7's p orbital along the axis of Vzz holds 1.65 electrons, and the two across it 1.69 each on average. These counts move charge from anions to cations, so they compare only between sites with like neighbours, and to about 0.03 electron. In our tests an imbalance of under 0.2 electron followed the gradient poorly.", "Where the asymmetry is near 1, Vzz's sign and axis say little.", "The remaining notes are on the crystal's structure and ground state.", "The crystal lies 10 meV per atom above another structure of this formula, one from our own calculations in space group P-1 too but with its atoms arranged differently."]}, "run_times": {"this_property": ["r²SCAN single point with electric field gradients (38 atoms, 100 k-points): 32 s on 16 vCPUs (AMD EPYC).", "r²SCAN single point (38 atoms, 100 k-points): 53 s on 16 vCPUs (AMD EPYC).", "Together these used 23 vCPU-minutes."]}}